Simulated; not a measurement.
{"film": "amorphous SiO₂ of ordinary density, built by bond switching", "gas": "O₂", "method": "Plane-wave PAW DFT in VASP 6.6.1, at Γ, in fixed periodic cells with one neutral molecule or atom of the gas. The learned potential PET-MAD-S 1.6, with D3, proposed the sites and paths, and chose the optimiser's steps. It knows no spin, so it was shown N₂ in place of O₂. The search can therefore miss places where O₂ takes an electron from the film or reacts with it. Any structure here was then relaxed on r²SCAN+rVV10's own forces, with a cutoff of 400 eV and VASP's standard PAW datasets for most non-metals. Those settings also gave the vibrations, and leave multiple bonds such as N₂'s about 1% too long. Energies are single points at those structures, with more accurate datasets and a cutoff of 600 eV, in r²SCAN+rVV10, rev-vdW-DF2, PBE0-D3(BJ) and r²SCAN. The last lacks long-range dispersion, and any of them may prefer another site or path than the first's. O₂ is held in its triplet. Energies have no zero-point or thermal term, unless they say so.", "cells": "The film is modelled by 5 periodic cells, with no surface, which were chosen from 12 for a low energy and a wide gap. Each was built from chosen groups, with no dangling bond, by Wooten, Winer and Weaire's bond switching on our own rough springs, at a chosen 2.2 g/cm³, so its chemistry is assumed, and a deposited film has more defects. The learned potential PET-MAD-S 1.6 then relaxed each, with or without a brief anneal, and kept whichever of 50 or more local disturbances lowered it, and r²SCAN+rVV10 relaxed it to zero stress. This case tried 5 of them, with their atoms relaxed again in VASP.", "check_against_measurements": "This case is in the bond-switched set, which just missed. r²SCAN+rVV10's medians, with zero-point energy, were compared with measurements by marks that were set beforehand. Plain, melt-quenched amorphous SiO₂ passes, against silica glass. For He, Ne, H₂, O₂, Ar and N₂ the barriers to diffusion are off by 0.11 eV (14%) on average, and the permeabilities, at 200 to 1,000 °C, by a factor of 5. With Kr too, the permeabilities' activation energies are off by 0.16 eV (19%). Ar's barriers are too high, and O₂'s and N₂'s too low. SiO₂ of ordinary density that was built by bond switching is too open: its permeabilities are about 30 times too high, and their activation energies just miss their mark of 25%. A looser set of four barriers to diffusion, whose real films may differ from these cells, is off by 44%, and misses its mark of 35%. He's in amorphous ZrSiO₄ is within 1%, and water's is too low by under 10% in SiO₂ and by about a quarter in porous SiCOH, but H₂'s in hydrogenated carbon is six times too high. Against membranes that probably have pores or defects, with no mark, the activation energies of He and H₂ in SiC:H are six to eight times too high, and in the most methylated SiCOH, He's is about 20% too high and CO₂'s a third of the measured one. So a deposited film may pass a gas far more easily than these cells do.", "known_errors": "These are of the barrier to permeation in r²SCAN+rVV10, with percentages of the values' mean size. A case's cells scatter by 0.42 eV (37%) on average, as a standard deviation, so a median of five is itself rough. In cells of 22 films, nearly all of light elements, eight k-points or single points in a second code (our DFT code) each moved it by under 0.01 eV (under 1%) on average. Relaxing at the final settings moved it by 0.02 eV (1%), mostly through one cell that fell by a fifth. In the learned potential, eight copies of the cell with one molecule lowered it by 0.04 eV (3%) on average, and by up to 0.12 eV, in the 20 that converged. A harder search from another seed gave the same value, to 0.03 eV, in 24 of 28 cells, a lower one in two, a higher one in one, and no path in one. ", "film_alone": {"atoms_in_a_cell": {"Si": 36, "O": 72}, "density_g_per_cm3": 2.24, "median_gap_at_Γ_eV": {"r²SCAN+rVV10": 6.28, "rev-vdW-DF2": 5.5, "PBE0-D3(BJ)": 8.31, "r²SCAN": 6.41}}, "definitions": "A cell's path is the lowest that was found on which the gas can go on without end, in any one direction, through the periodic film. A window is a narrow place between two voids, and a top is a maximum of the energy along a path. The barrier to permeation is the highest top's energy minus the free gas's, and is negative where the whole path lies below that. The barrier to diffusion is that top's energy minus the cell's lowest site's, for a gas that has come to equilibrium among the sites. The gas has to stay whole, with no new covalent bond, though it may bind to a metal's ion, and H₂O, NH₃, HF and H₂ to any cation. Nothing here includes pinholes, cracks, grain boundaries, pores wider than a cell or transport after a reaction, any of which can carry far more in a real film. The potential searched the windows, dropping any hop in which the gas reacts, and it alone shows that a path joins up. DFT converged those of its tops that could be the highest, and their rivals, and then relaxed to both sides of the highest. A ring is a loop of the film's bonds at that top. The gas is followed in straight lines from the top to the minima on both sides, and may cross the smallest ring well before or after the top, which counts only if that ring is still whole. A larger ring is also named if one was found around the gas at the top. A top's lowest vibration is taken for the one along the path, and is left out. The gas's vibrations are harmonic, with the film held. One whose force constant is negative or under 0.05 eV/Å² is listed as soft, and is raised to that wherever it's used. The film's strain energy is that of its atoms as they stand, with the gas taken away, minus the relaxed film's. Two of the film's atoms count as bonded up to 0.33 Å beyond their covalent radii's sum, but not a metal to a metal, Si or Ge, nor two cations that only share an edge. A bond is listed as broken or made only if their distance also changes by more than 0.5 Å.", "cells_with_a_value": 5, "doubts": ["Some of these results are doubtful; see the notes after them."], "median_barrier_to_permeation_eV": {"r²SCAN+rVV10": 0.4, "rev-vdW-DF2": 0.57, "PBE0-D3(BJ)": 0.63, "r²SCAN": 0.66}, "methods_with_dispersion_agree_on_that": {"on_the_sign": true, "spread_eV": 0.23, "as_a_percent_of_r²SCAN+rVV10's": 58}, "median_barrier_to_diffusion_eV": {"r²SCAN+rVV10": 0.72, "rev-vdW-DF2": 0.78, "PBE0-D3(BJ)": 0.82, "r²SCAN": 0.75}, "r²SCAN+rVV10's_medians_with_the_gas's_zero-point_energy_eV": {"permeation": 0.46, "diffusion": 0.74}, "rough_permeability": {"about": "By transition-state theory at each cell's highest top alone: (kT/h) × (q_top/q_gas) × exp(−E/kT) × L²/(3V) ÷ RT. E is the barrier to permeation with no zero-point energy, L the path's repeat and V the cell's volume. q_top is the partition function of the gas's vibrations there, less the lowest, and q_gas the free ideal gas's in a unit volume, both from the bottoms of their wells. Every method takes r²SCAN+rVV10's vibrations. For a dilute gas, the flux through a film is this times the difference in pressure, divided by the thickness. It leaves out other paths and tops, tunnelling, the film's own motion and any change in the film on heating. It's therefore uncertain by a power of ten at best, and by many where the barrier is high, the film is cold or the cells differ.", "median_log10_of_mol_per_m_s_Pa": {"25 °C": {"r²SCAN+rVV10": -23.2, "rev-vdW-DF2": -26.0, "PBE0-D3(BJ)": -27.0, "r²SCAN": -27.5}, "200 °C": {"r²SCAN+rVV10": -20.3, "rev-vdW-DF2": -22.1, "PBE0-D3(BJ)": -22.7, "r²SCAN": -23.0}, "400 °C": {"r²SCAN+rVV10": -18.8, "rev-vdW-DF2": -20.0, "PBE0-D3(BJ)": -20.5, "r²SCAN": -20.7}, "900 °C": {"r²SCAN+rVV10": -17.1, "rev-vdW-DF2": -17.8, "PBE0-D3(BJ)": -18.1, "r²SCAN": -18.2}}, "r²SCAN+rVV10's_in_each_cell": {"25 °C": [-17.4, -27.8, -23.2, -20.1, -27.6], "200 °C": [-16.5, -23.2, -20.3, -18.3, -23.0], "400 °C": [-15.9, -20.7, -18.8, -17.3, -20.5], "900 °C": [-15.2, -18.2, -17.1, -16.2, -18.0]}}, "by_cell": {"cell 1": {"search": "The potential tried 72 windows and relaxed 22 hops among 17 sites, in 17,633 force calls. The path repeats after 12.2 Å. DFT was run at 1 of its 3 tops, and at 1 of rival paths.", "highest_top": {"energy_above_the_free_gas_eV": {"r²SCAN+rVV10": 0.1, "rev-vdW-DF2": 0.23, "PBE0-D3(BJ)": 0.25, "r²SCAN": 0.33}, "r²SCAN+rVV10": {"it_is": "a converged saddle", "zero-point_energy_above_the_free_gas's_eV": 0.04, "gas's_wavenumbers_per_cm": [90, 140, 180, 210, 1630], "gas's_bonds_Å": [1.225], "nearest_contacts_Å": "O···O 2.64, O···O 2.65, O···O 2.68, O···O 2.70, O···O 2.85, O···O 2.90", "gas's_Bader_charge": -0.03, "gas's_share_of_its_free_spin": 0.99, "from_its_centre_to_the_untouched_film's_nearest_atom_Å": 2.62, "film's_largest_move_Å": "O 0.12", "film's_strain_energy_eV": 0.08, "film's_bonds_changed": "none", "gas's_atoms_from_its_centre_Å": "O 0.21 0.27 -0.51; O -0.21 -0.27 0.51", "film's_atoms_within_4_Å_of_that_centre": "O 0.31 -2.64 -0.62; O 2.47 -1.10 -0.73; O 0.75 2.18 1.60; O -1.88 1.72 -1.22; O 2.41 0.11 1.69; O -2.59 0.70 1.32; Si -2.55 1.95 0.25; Si 3.25 -0.14 0.32; Si 1.90 -2.60 -0.92; Si 1.84 1.39 2.51; O -2.38 -2.46 -0.45; Si -1.12 -3.25 -1.09; O 3.40 1.34 -0.33; O -1.69 3.10 1.02; Si -0.22 3.47 1.58; Si -1.50 2.83 -2.37"}}, "barrier_to_diffusion_eV": {"r²SCAN+rVV10": 0.41, "rev-vdW-DF2": 0.5, "PBE0-D3(BJ)": 0.48, "r²SCAN": 0.43}, "the_step_across_that_top_in_r²SCAN+rVV10": {"gas's_move_Å": 5.1, "film's_largest_move_Å": 0.1, "smallest_ring_found_that_the_gas_passes_through": "Si₈O₈", "larger_ring_found_around_the_gas_at_the_top": "Si₁₀O₁₀", "top_above_the_minima_on_its_two_sides,_at_the_relaxations'_settings_eV": [0.34, 0.12]}}, "cell 2": {"search": "The potential tried 71 windows and relaxed 11 hops among 18 sites, in 14,760 force calls. The path repeats after 11.5 Å. DFT was run at 2 of its 3 tops, and at 0 of rival paths.", "highest_top": {"energy_above_the_free_gas_eV": {"r²SCAN+rVV10": 0.68, "rev-vdW-DF2": 0.81, "PBE0-D3(BJ)": 0.92, "r²SCAN": 0.95}, "r²SCAN+rVV10": {"it_is": "a converged saddle", "zero-point_energy_above_the_free_gas's_eV": 0.05, "gas's_wavenumbers_per_cm": [130, 150, 270, 280, 1610], "gas's_bonds_Å": [1.227], "nearest_contacts_Å": "O···O 2.48, O···O 2.50, O···O 2.57, O···O 2.60, O···O 2.65, O···Si 2.86", "gas's_Bader_charge": -0.05, "gas's_share_of_its_free_spin": 0.98, "from_its_centre_to_the_untouched_film's_nearest_atom_Å": 2.36, "film's_largest_move_Å": "O 0.40", "film's_strain_energy_eV": 0.34, "film's_bonds_changed": "none", "gas's_atoms_from_its_centre_Å": "O 0.60 -0.10 0.05; O -0.60 0.10 -0.05", "film's_atoms_within_4_Å_of_that_centre": "O -0.19 2.34 0.92; O -0.90 -2.48 0.04; O 0.56 0.29 2.60; O 1.42 -0.67 -2.24; O -1.09 -1.10 -2.37; Si -0.36 1.63 2.35; Si 0.08 -0.17 -2.99; O -0.12 1.40 -2.67; Si -1.23 -2.50 -1.54; Si 0.13 -1.25 2.95; O -1.43 -1.43 2.55; O 0.81 -2.45 2.08; O -1.92 1.17 2.46; Si -0.02 -3.41 1.05; O 3.40 -1.34 -0.60; Si 2.70 -1.61 -2.04; Si -2.55 -0.30 2.75; Si -0.27 3.83 0.30; O -0.73 3.61 -1.24"}}, "barrier_to_diffusion_eV": {"r²SCAN+rVV10": 0.98, "rev-vdW-DF2": 1.07, "PBE0-D3(BJ)": 1.16, "r²SCAN": 1.05}, "the_step_across_that_top_in_r²SCAN+rVV10": {"gas's_move_Å": 6.7, "film's_largest_move_Å": 0.1, "smallest_ring_found_that_the_gas_passes_through": "Si₇O₇", "top_above_the_minima_on_its_two_sides,_at_the_relaxations'_settings_eV": [0.92, 0.97]}}, "cell 3": {"search": "The potential tried 71 windows and relaxed 20 hops among 18 sites, in 19,404 force calls. The path repeats after 11.6 Å. DFT was run at 1 of its 3 tops, and at 0 of rival paths.", "highest_top": {"energy_above_the_free_gas_eV": {"r²SCAN+rVV10": 0.4, "rev-vdW-DF2": 0.57, "PBE0-D3(BJ)": 0.63, "r²SCAN": 0.66}, "r²SCAN+rVV10": {"it_is": "a converged saddle", "zero-point_energy_above_the_free_gas's_eV": 0.05, "gas's_wavenumbers_per_cm": [180, 180, 230, 260, 1620], "gas's_bonds_Å": [1.225], "nearest_contacts_Å": "O···O 2.52, O···O 2.57, O···O 2.57, O···O 2.68, O···O 2.69, O···O 2.76", "gas's_Bader_charge": -0.04, "gas's_share_of_its_free_spin": 0.98, "from_its_centre_to_the_untouched_film's_nearest_atom_Å": 2.46, "film's_largest_move_Å": "O 0.19", "film's_strain_energy_eV": 0.16, "film's_bonds_changed": "none", "gas's_atoms_from_its_centre_Å": "O 0.32 -0.33 -0.41; O -0.32 0.33 0.41", "film's_atoms_within_4_Å_of_that_centre": "O -0.72 1.00 -2.29; O 1.90 0.86 1.58; O 1.07 -2.02 1.37; O -1.56 -2.04 0.75; O 2.43 1.36 -0.98; Si -2.24 0.87 -1.73; O -2.58 -0.64 -1.35; O -2.38 1.82 -0.41; Si 2.95 0.63 0.36; Si -0.41 -2.42 1.82; Si -2.33 -2.09 -0.66; O 3.14 -0.97 0.19; O -0.22 3.30 -0.12; Si 2.65 -2.21 1.13; O -0.73 -1.61 3.18; O -1.42 -3.00 -1.66; Si -1.78 3.33 -0.52; Si 1.90 2.13 2.59; Si 0.03 1.76 -3.51"}}, "barrier_to_diffusion_eV": {"r²SCAN+rVV10": 0.72, "rev-vdW-DF2": 0.78, "PBE0-D3(BJ)": 0.82, "r²SCAN": 0.75}, "the_step_across_that_top_in_r²SCAN+rVV10": {"gas's_move_Å": 4.7, "film's_largest_move_Å": 0.2, "smallest_ring_found_that_the_gas_passes_through": "Si₇O₇", "top_above_the_minima_on_its_two_sides,_at_the_relaxations'_settings_eV": [0.32, 0.32]}}, "cell 4": {"search": "The potential tried 71 windows and relaxed 11 hops among 41 sites, in 14,367 force calls. The path repeats after 12.3 Å. DFT was run at 1 of its 4 tops, and at 0 of rival paths.", "highest_top": {"energy_above_the_free_gas_eV": {"r²SCAN+rVV10": 0.23, "rev-vdW-DF2": 0.38, "PBE0-D3(BJ)": 0.42, "r²SCAN": 0.47}, "r²SCAN+rVV10": {"it_is": "a converged saddle", "zero-point_energy_above_the_free_gas's_eV": 0.05, "gas's_wavenumbers_per_cm": [160, 190, 200, 250, 1620], "gas's_bonds_Å": [1.225], "nearest_contacts_Å": "O···O 2.51, O···O 2.66, O···O 2.69, O···O 2.72, O···O 2.72, O···O 2.82", "gas's_Bader_charge": -0.03, "gas's_share_of_its_free_spin": 0.98, "from_its_centre_to_the_untouched_film's_nearest_atom_Å": 2.44, "film's_largest_move_Å": "O 0.16", "film's_strain_energy_eV": 0.09, "film's_bonds_changed": "none", "gas's_atoms_from_its_centre_Å": "O -0.55 0.25 -0.12; O 0.55 -0.25 0.12", "film's_atoms_within_4_Å_of_that_centre": "O 0.21 0.57 -2.49; O -0.70 0.57 2.52; O 0.65 2.43 1.00; O -1.61 -1.65 1.47; O -1.55 -2.09 -1.08; Si 0.28 1.84 2.48; O 1.08 -2.67 -1.22; Si -1.04 -0.99 2.81; O 1.89 2.23 -1.37; Si 1.73 1.11 -2.50; Si 2.08 2.47 0.20; Si -0.35 -2.68 -2.00; Si -2.18 -2.59 0.32; O 3.08 1.40 0.96; O 2.78 -0.08 -2.17; Si -0.53 -0.30 -3.64; O 0.25 -1.76 3.38; O 1.70 1.41 3.15; O -0.20 -1.87 -3.39"}}, "barrier_to_diffusion_eV": {"r²SCAN+rVV10": 0.55, "rev-vdW-DF2": 0.63, "PBE0-D3(BJ)": 0.62, "r²SCAN": 0.56}, "the_step_across_that_top_in_r²SCAN+rVV10": {"gas's_move_Å": 6.5, "film's_largest_move_Å": 0.2, "smallest_ring_found_that_the_gas_passes_through": "Si₇O₇", "top_above_the_minima_on_its_two_sides,_at_the_relaxations'_settings_eV": [0.51, 0.37]}}, "cell 5": {"search": "The potential tried 71 windows and relaxed 13 hops among 21 sites, in 16,896 force calls. The path repeats after 11.9 Å. DFT was run at 1 of its 3 tops, and at 0 of rival paths.", "highest_top": {"energy_above_the_free_gas_eV": {"r²SCAN+rVV10": 0.69, "rev-vdW-DF2": 0.82, "PBE0-D3(BJ)": 0.88, "r²SCAN": 0.94}, "r²SCAN+rVV10": {"it_is": "a converged saddle", "zero-point_energy_above_the_free_gas's_eV": 0.05, "gas's_wavenumbers_per_cm": [90, 110, 270, 280, 1620], "gas's_bonds_Å": [1.225], "nearest_contacts_Å": "O···O 2.49, O···O 2.51, O···O 2.56, O···O 2.63, O···Si 2.89, O···O 2.98", "gas's_Bader_charge": -0.03, "gas's_share_of_its_free_spin": 0.98, "from_its_centre_to_the_untouched_film's_nearest_atom_Å": 1.98, "film's_largest_move_Å": "O 0.50", "film's_strain_energy_eV": 0.42, "film's_bonds_changed": "none", "gas's_atoms_from_its_centre_Å": "O -0.41 -0.45 0.07; O 0.41 0.45 -0.07", "film's_atoms_within_4_Å_of_that_centre": "O 0.96 -1.49 -1.74; O -0.20 0.95 2.32; O -2.40 0.94 0.89; O 0.20 0.96 -2.64; Si 1.27 -0.25 -2.73; O 2.18 -0.29 2.22; Si 0.81 -0.07 3.03; O 1.42 -2.78 0.56; Si -1.79 1.22 2.34; Si 1.96 -2.47 -0.93; O 0.08 -1.49 3.16; Si -3.33 1.16 -0.40; O 2.73 0.36 -2.27; O 3.68 0.63 0.32; O -2.68 2.24 -1.39; O -3.65 -0.24 -1.16; O 3.39 -1.71 -0.85; Si 3.76 -0.15 -1.11"}}, "barrier_to_diffusion_eV": {"r²SCAN+rVV10": 1.01, "rev-vdW-DF2": 1.06, "PBE0-D3(BJ)": 1.09, "r²SCAN": 1.03}, "the_step_across_that_top_in_r²SCAN+rVV10": {"gas's_move_Å": 6.8, "film's_largest_move_Å": 0.0, "smallest_ring_found_that_the_gas_passes_through": "Si₈O₈", "larger_ring_found_around_the_gas_at_the_top": "Si₉O₉", "top_above_the_minima_on_its_two_sides,_at_the_relaxations'_settings_eV": [1.0, 1.01]}}}, "notes_on_the_results": {"doubts": ["At cell 3's lowest site, the relaxation stopped at its limit, with forces of up to 0.04 eV/Å."]}, "run_times": ["r²SCAN+rVV10 relaxation and vibrations of the free gas, in VASP (2 atoms): 442 s on 16 vCPUs (AMD EPYC).", "single points in r²SCAN+rVV10, then rev-vdW-DF2, then r²SCAN, then PBE0-D3(BJ), in VASP, 16 runs (2 to 110 atoms): 340 to 4,085 s each on 16 vCPUs (AMD EPYC, Intel Xeon).", "r²SCAN+rVV10 relaxation of the film alone, in VASP, 7 runs (108 atoms): 242 to 429 s each on 16 vCPUs (AMD EPYC, Intel Xeon).", "the search for sites and paths with the learned potential PET-MAD-S 1.6, 5 runs (110 atoms): 2,306 to 4,348 s each on 16 vCPUs (AMD EPYC).", "r²SCAN+rVV10 relaxation of the gas at a site, in VASP, 18 runs (110 atoms): 350 to 2,599 s each on 16 vCPUs (AMD EPYC, Intel Xeon).", "r²SCAN+rVV10 search for the saddle at a top, in VASP, 7 runs (110 atoms): 806 to 1,415 s each on 16 vCPUs (AMD EPYC, Intel Xeon).", "r²SCAN+rVV10 relaxations from both sides of the highest top, in VASP, 5 runs (110 atoms): 2,431 to 4,019 s each on 16 vCPUs (AMD EPYC, Intel Xeon).", "single points in r²SCAN+rVV10, in VASP, 10 runs (108 atoms): 198 to 375 s each on 16 vCPUs (AMD EPYC, Intel Xeon).", "r²SCAN+rVV10 vibrations of the gas in the held film, in VASP, 10 runs (110 atoms): 976 to 2,768 s each on 16 vCPUs (AMD EPYC, Intel Xeon)."]}